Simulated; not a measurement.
{"formula": "Zr2Rh5In", "space_group": "Pbam", "property": "electric field gradients and quadrupole couplings", "method": {"name": "r²SCAN", "program": "dft", "known_error": "In our tests on 74 crystals, 83 quadrupole couplings of various elements lay typically 10% from the measured ones, and within 25% four times in five, though small ones can be far off."}, "notes": ["The gradients are for atoms at rest. Vzz is the tensor's principal value of largest size. A coupling is the size of eQVzz/h, for the isotope's tabulated quadrupole moment Q (Stone, IAEA, INDC(NDS)-0833, 2021). A site's number counts its element's sites in the structure's order.", "Spin–orbit coupling is left out, which can move the gradients at and beside In. In our tests it moved some heavy elements' by next to nothing, and Bi's in Bi₂Se₃ by over half."], "caution": "Some of these results are doubtful; see the notes after them.", "values": {"sites": {"Zr": {"Vzz_1e21_V_per_m2": -1.05, "asymmetry": 0.1, "isotope": "91Zr", "quadrupole_coupling_size_MHz": 4.49, "highest_NQR_line_MHz": 1.34}, "Rh1": {"Vzz_1e21_V_per_m2": -5.17, "asymmetry": 0.13}, "Rh2": {"Vzz_1e21_V_per_m2": -6.11, "asymmetry": 0.32}, "Rh3": {"Vzz_1e21_V_per_m2": -5.76, "asymmetry": 0.26}, "In": {"Vzz_1e21_V_per_m2": 3.05, "asymmetry": 0.47, "Vzz_axis": "at 83° to its shortest bond (to Rh)", "isotope": "115In", "quadrupole_coupling_size_MHz": 56.9, "highest_NQR_line_MHz": 9.31}}}, "structure": {"cell": {"a": 5.586, "b": 11.124, "c": 4.111}, "sites": [["Zr", "4g", 0.1918, 0.1393, 0], ["Rh", "2b", 0, 0, 0.5], ["Rh", "4g", 0.2125, 0.3812, 0], ["Rh", "4h", 0.0505, 0.7509, 0.5], ["In", "2d", 0, 0.5, 0.5]], "relaxed_in": "r²SCAN", "starting_structure": "a calculated one from the Alexandria database"}, "ground_state": {"method": "r²SCAN", "program": "dft", "energy_above_hull_meV_per_atom": 0, "magnetic_order": "none"}, "notes_on_the_results": {"notes": ["By Löwdin's projections, In's p orbital along the axis of Vzz holds 0.81 electrons, and the two across it 0.83 each on average. These counts move charge from anions to cations, so they compare only between sites with like neighbours, and to about 0.03 electron. In our tests an imbalance of under 0.2 electron followed the gradient poorly.", "At Zr, Rh1, Rh2 and Rh3, a coarser mesh of k-points may change the gradient by up to a quarter, or by 0.04 × 10²¹ V/m² where it is small."]}, "run_times": {"this_property": ["r²SCAN single point with electric field gradients, 2 runs (16 atoms): 21 s (378 k-points) and 29 s (704 k-points) on 16 vCPUs (AMD EPYC).", "r²SCAN single point (16 atoms, 378 k-points): 23 s on 16 vCPUs (AMD EPYC).", "Together these used 19 vCPU-minutes."]}}